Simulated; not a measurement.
{"formula": "Cu3MgScSe4", "space_group": "P-43m", "property": "orbital make-up of the electronic states", "method": {"name": "r²SCAN, with Löwdin's projections of the states", "program": "our DFT code", "known_error": "In our tests on 61 crystals, our DFT code and VASP agreed within 0.05 eV on a centre and 1 point on a share nine times in ten, but another choice of orbitals often changes a share by 10 to 60% of itself, and typically moves a centre by 0.1 eV, or by 0.3 for an early metal's d and 0.7 for a metal's p."}, "notes": ["Our DFT code projects the states on free atoms' orbitals, made orthogonal by Löwdin's method, and our own script averages over energy, so counts and shares are approximate.", "A shell's centre is the mean energy of the middle 80% of its filled states, over all its element's atoms, and its marks are the means around their 10% and 90% points. Its count includes its share of the bonds, so a formally empty shell has one too.", "Energies are from the valence-band top, and states are counted down to −12 eV, or −17 for Sc 3d and Se 4p. A shell may have gaps between its marks, so its centre is a mean and needn't be a level. Weight in a distant band can pull a mark far out, and the centre too.", "The shares of the highest filled and the lowest empty state are means over any states that are degenerate with them. Those within 0.3 eV can differ, since a flatter band nearby can outweigh that state.", "The d shell of Sc is wide enough to take in part of the neighbours' states, so its weight in the filled states can be too high.", "These states are calculated without spin–orbit coupling, which would split Se 4p.", "The remaining notes are on the crystal's structure and ground state.", "r²SCAN puts Cu's and Ag's filled d levels too high, so such a compound's gap is typically 0.6 to 1.1 eV too narrow, and can close."], "caution": "Some of these results are doubtful; see the notes after them.", "values": {"filled_shells": {"Cu 3d": {"electrons_per_atom": 9.8, "centre_eV": -1.72, "lower_mark_eV": -3.3, "upper_mark_eV": -0.7}, "Sc 3d": {"electrons_per_atom": 2.0, "centre_eV": null, "lower_mark_eV": null, "upper_mark_eV": -0.7}, "Se 4p": {"electrons_per_atom": 5.0, "centre_eV": -3.42, "lower_mark_eV": -4.9, "upper_mark_eV": -0.8}}, "shares_within_0.3_eV_of_the_valence_band_top_percent": {"Cu 3d": 51, "Se 4p": 41, "Sc 3d": 6, "the rest": 3}, "shares_within_0.3_eV_of_the_conduction_band_bottom_percent": {"Sc 3d": 29, "Cu 3d": 2, "Se 4p": 2, "the rest": 68}, "shares_of_the_highest_filled_state_percent": {"Cu 3d": 50, "Se 4p": 39, "Sc 3d": 9, "the rest": 1}, "shares_of_the_lowest_empty_state_percent": {"Se 4p": 1, "the rest": 99}}, "structure": {"cell": {"a": 5.816}, "sites": [["Cu", "3c", 0, 0.5, 0.5], ["Mg", "1a", 0, 0, 0], ["Sc", "1b", 0.5, 0.5, 0.5], ["Se", "4e", 0.252, 0.252, 0.252]], "relaxed_in": "r²SCAN", "starting_structure": "a calculated one from the Alexandria database"}, "ground_state": {"method": "r²SCAN", "program": "our DFT code", "energy_above_hull_meV_per_atom": 96, "magnetic_order": "none"}, "notes_on_the_results": {"notes": ["Part of Sc 3d lies far down, among the s bands, which pull its lower mark down to −8.1 eV, and can pull its centre too, which comes out at −2.86 eV, so neither is given as a value.", "The rest of the states lies in shells that aren't named, such as most elements' outer s, or in no orbital, as between the atoms. At the conduction-band bottom it is so large that the named shells are a poor description. Most metals' empty p shells aren't projected on, so their neighbours' counts and shares take in part of that weight."]}, "run_times": {"this_property": ["Our DFT code, r²SCAN single point with density of states (9 atoms, 5×5×5 k-mesh, 10×10×10 k-mesh for the density of states): 12 s on 16 vCPUs (AMD EPYC)."]}}